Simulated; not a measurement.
{"formula": "La2PtO4", "space_group": "Cmce", "property": "band gap under pressure", "method": {"name": "r²SCAN, from cells of slightly less and more volume with the shape and atoms relaxed, at 0 K", "program": "dft", "known_error": "In our tests of r²SCAN on nine mostly stiff crystals without moments, the gap's dE/d ln V was on average 1.0 eV from the measured one and its dE/dP 7 meV per GPa, though a soft crystal's error per GPa can be many times that."}, "notes": ["The slopes leave out spin–orbit coupling, which can change them.", "The remaining notes are on the crystal's structure and ground state.", "With spin–orbit coupling a gap in r²SCAN is usually too narrow, so it needn't be nearer the real one than the gap without."], "caution": "Some of these results are doubtful; see the notes after them.", "structure": {"cell": {"a": 13.118, "b": 5.709, "c": 5.706}, "sites": [["La", "8d", 0.3454, 0, 0], ["Pt", "4a", 0, 0, 0], ["O", "8e", 0.25, 0.2427, 0.25], ["O", "8f", 0, 0.1941, 0.6941]], "relaxed_in": "r²SCAN", "starting_structure": "a calculated one from the Alexandria database"}, "values": {"gap_slope_with_pressure_meV_per_GPa": 3.2, "gap_slope_with_log_volume_eV": -0.44, "least_direct_gap_slope_with_log_volume_eV": -0.47, "hydrostatic_bulk_modulus_GPa": 137}, "ground_state": {"method": "r²SCAN", "program": "dft", "energy_above_hull_meV_per_atom": 36, "band_gap_eV": 0.86, "band_gap_with_spin_orbit_eV": 0.73, "magnetic_order": "none"}, "notes_on_the_results": {"notes": ["With 2% less and more volume (steps of 0.02 in ln V), and the shape and atoms relaxed, the pressure changes by +2.85 and −2.64 GPa, which is a bulk modulus of 137 GPa. Each 1% of volume changes a by 0.53%, b by 0.24% and c by 0.24%.", "The r²SCAN gap changes by +8 meV when squeezed and by −10 meV when stretched, so dE/d ln V is −0.44 eV and dE/dP is 3.2 meV per GPa.", "The least direct gap changes by +9 meV when squeezed and by −10 meV when stretched, so its dE/d ln V is −0.47 eV and its dE/dP is 3.4 meV per GPa.", "A slope of under 1 eV in the volume is within the method's error, so even its sign is unsure.", "The remaining notes are on the crystal's structure and ground state.", "Learned potentials relaxed some other structures of this formula and put them higher, and DFT didn't calculate them, so one may still be lower.", "In our tests on compounds of Rh, Ir, Pd, Pt or Au with oxygen or a halogen, so narrow a gap in r²SCAN was typically 45 to 65% narrower than HSE06's, which may itself be too wide."]}, "run_times": {"this_property": ["r²SCAN relaxation in a fixed cell, 6 runs (14 atoms, 200 k-points): from 8 s (1 step) to 19 s (4 steps) on 16 vCPUs, summing to 85 s.", "r²SCAN single point with band energies, 3 runs (14 atoms, 120 k-points, bands at 34 k-points): 15 to 17 s each on 4 vCPUs (AMD EPYC), summing to 49 s.", "Together these used 26 vCPU-minutes."]}}